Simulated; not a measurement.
{"formula": "AgIn3P2Te2", "space_group": "P-4m2", "property": "point defect", "of": {"defect": "Sn on In's site", "site": ["In", "1d", 0, 0, 0.5]}, "method": {"name": "DD-RSH-CAM supercell at one k-point, with the atoms held where r²SCAN+rVV10 left them after a search in PBEsol, and corrected for its size", "program": "VASP 6.6.1, with our DFT code for the band gap and the permittivities, and pydefect 0.10.1 for the correction", "known_error": "Seventeen donors' levels were 0.19 eV from measured ones on average, but the six deeper than 0.1 eV were 0.4 off and the worst 1.7."}, "notes": ["Those differ slightly, which adds to the error of any difference between the runs, and can by itself fail a check.", "Charges from +1 to −1 were calculated, in a supercell of 48 atoms whose images lie 9.6 Å apart. There, at one mean-value k-point, away from Γ, VASP relaxed 13 defect structures with PBEsol, and then, with r²SCAN+rVV10, the best at each charge that the defect held. A relaxation stops, often at its first step in the second functional, once it is predicted to gain under 4 meV more in the first or 8 meV in the second, and that gain is counted. One that runs out of steps may have up to 50 meV left. The size correction (after Kumagai and Oba) uses a static permittivity of 11.1 to 11.6 by axis, from our DFT code's perturbation theory with r²SCAN. That functional gives this crystal a direct gap of only 0.35 eV, so the permittivity is a rough one, from a coarse k-mesh that avoids the points of high symmetry. Of two sites it is on the one that is lowest at a charge of +1, by 0.07 eV in PBEsol. Its other charges were started only there, and on another site its levels may differ.", "Only the nearest neighbours are listed, so longer bonds may be left out.", "The remaining notes are on the crystal's structure and ground state.", "The ground state's two gaps alone don't show whether spin–orbit coupling has inverted the bands.", "r²SCAN+rVV10 puts Cu's and Ag's filled d levels too high, so such a compound's gap is typically 0.6 to 1.1 eV too narrow, and can close.", "With spin–orbit coupling a gap in r²SCAN+rVV10 is usually too narrow, unless the bands are inverted, so it needn't be nearer the real one than the gap without."], "caution": "Some of these results are doubtful; see the notes after them.", "structure": {"cell": {"a": 4.301, "c": 12.629}, "sites": [["Ag", "1a", 0, 0, 0], ["In", "1d", 0, 0, 0.5], ["In", "2f", 0.5, 0.5, 0.2755], ["P", "2g", 0, 0.5, 0.3877], ["Te", "2g", 0, 0.5, 0.8642]], "relaxed_in": "r²SCAN+rVV10", "starting_structure": "a calculated one, made by putting other elements into a structure from the Materials Project or the Crystallography Open Database and relaxing it with the learned potential PET-OMat"}, "values": {"host_band_gap_eV": 0.84, "stable_charges": [1, 0], "further_charges_may_be_stable": true, "transition_levels": [{"charges": "+1/0", "above_valence_band_eV": null, "below_conduction_band_eV": null}]}, "ground_state": {"method": "r²SCAN+rVV10", "program": "our DFT code", "energy_above_hull_meV_per_atom": 25, "magnetic_order": "none"}, "notes_on_the_results": {"notes": ["VASP then ran DD-RSH-CAM on two of the defect's structures and on the perfect cell, with the atoms held. Those are the states that were stable in r²SCAN or might become so, and the hybrid hasn't tested any other charge. The valence-band top is the perfect cell's highest level, moved by r²SCAN's step from its k-point to the true top, and the gap of 0.8 eV is DD-RSH-CAM's by our DFT code. These values leave out spin–orbit coupling, which narrows the ground state's gap by 0.12 eV. DD-RSH-CAM's share of exact exchange falls from 100% at short range to 10% at long range, which is the inverse of the crystal's electronic permittivity, and is half way between at 0.4 Å.", "As the Fermi level rises through the gap, the defect's charge goes from +1 to 0. (+1/0) isn't settled: at a charge of 0, not every starting structure settled in the search for a distortion that traps its electron. It isn't known whether the defect can turn negative.", "Counting from the valence-band top, the study from r²SCAN+rVV10's energies, in HSE06's gap of 0.7 eV, has (+1/0) not settled.", "At a charge of +1, it has 4 P at 2.54 Å, where In had 4 P at 2.58 Å.", "These further numbers aren't settled. By DD-RSH-CAM's own states, at +1 and 0, (+1/0) lies 0.28 eV inside the conduction band. The energy of so spread an electron depends on the cell. At its one k-point, the perfect crystal's lowest empty level lies 0.95 eV above the conduction-band bottom, and the electron gains up to 0.16 eV by exchange with itself."]}, "run_times": {"this_property": ["Our DFT code, r²SCAN DFPT permittivity and Born charges with their ground state (8 atoms, 144 k-points, 1,125-point k-mesh for the density and further k-points of its own for the field's response): 57 s on 16 vCPUs (AMD EPYC).", "Our DFT code, RPA@r²SCAN dielectric matrix at one q-point with its ground state (8 atoms, 4 k-points, 975 empty bands, 150 eV screening cutoff): 25 s on 16 vCPUs (Intel Xeon).", "Our DFT code, DD-RSH-CAM single point, 2 runs (8 atoms, 147 k-points): 62 to 99 s each on 16 vCPUs (Intel Xeon).", "Our DFT code, DD-RSH-CAM's screened stand-in single point with band energies (8 atoms, 147 k-points, bands at 4 k-points): 2.5 min on 16 vCPUs (Intel Xeon).", "Our DFT code, r²SCAN single point, 2 runs (8 atoms): 6 s (36 k-points) and 9 s (144 k-points) on 4 vCPUs (AMD EPYC 9R45).", "Our DFT code, r²SCAN single point with band energies, 4 runs (8 atoms): from 10 s (100 k-points, bands at 3 k-points) to 29 s (100 k-points, bands at 78 k-points) on 4 vCPUs (Intel Xeon), summing to 65 s.", "Our DFT code, HSE06 single point with band energies (8 atoms, 147 k-points, bands at 4 k-points): 2.3 min on 16 vCPUs (AMD EPYC).", "Our DFT code, HSE06 single point (8 atoms, 147 k-points): 84 s on 16 vCPUs (Intel Xeon).", "Our DFT code, r²SCAN DFPT permittivity and Born charges with their ground state (8 atoms, 36 k-points): 3.2 min on 4 vCPUs (Intel Xeon 6975P-C).", "Our DFT code, r²SCAN DFPT Γ-point phonons with their ground state (8 atoms, 36 k-points): 26 min on 4 vCPUs (Intel Xeon Platinum 8375C).", "pydefect, finite-size charge corrections, 13 runs: 1 to 2 s each on 4 vCPUs, summing to 25 s.", "Its runs, timed or not, include those on the perfect crystal, and the semilocal search for the defect's structures."]}}